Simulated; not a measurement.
{"material": "amorphous SiO₂/largely crystalline HfO₂ with an oxide layer of 75% Be and 25% Li", "family": "dipole layers between amorphous silica and largely crystalline hafnia", "design": {"dopant": "Li", "codopant": "Be", "share": 75}, "added_cations_1e14_per_cm2": {"Be": 5.44, "Li": 1.81}, "method": "Learned potentials made this structure. NEP89 quenched the two films, and PET-MAD relaxed them, and then, with every mass set to 25 u, melted the middle of the stack at 5000 K, held it at 3200 K for 4.5 ps, cooled it to 1400 K in 9 ps and then to 100 K, and relaxed it. r²SCAN at 500 eV (PAW, Γ point, dipole correction) then relaxed it for up to 12 steps, towards 0.12 eV/Å. Atoms tagged 0 stayed where the potentials put them, and those tagged 2 moved as one body. The undoped stacks' and crystalline oxides' values were calculated beforehand in the DFT code, with the same PAW files. A threshold shift is the vacuum step of a blank, which is the same stack with a layer of HfO₂, less this stack's.", "check_against_measurements": "This method missed its check: for six elements, differences between mean shifts were 0.32 V off, where 0.25 was allowed and predicting no change gives 0.44. That supports a large change's direction, and not its size. The other quantities are unchecked. No measured shift was compared for Be. No measured shift was compared for Li.", "limits": "There is no silicon channel, gate metal or fixed charge, and the layer was put at the interface by hand. The potentials have no explicit long-range electrostatics. PET-MAD's energies favour large dipoles more than r²SCAN's do, so it probably exaggerates differences between layers. The slab's free faces can set its gap. The melt's height is fixed by an assumed volume for each oxide, which the added thickness mostly repeats.", "note": "This is one small glass. Its step scatters from glass to glass by 0.6 to 1.2 V, depending on the layer, so only the mean of many is a prediction. A state's shares are as the DFT code divides it among the atoms, and another division would give other shares.", "zero_of_the_shifts": "The blank only adds HfO₂ to HfO₂, which should shift nothing, yet its vacuum step lies 0.26 ± 0.05 V from that of the stack with no layer, for an unknown cause. So the zero of these shifts is unsure by about that much, and those from the blank were mostly more negative than the measured ones. This layer's mean shift is negative from the blank and positive from the stack with no layer, so the calculation doesn't show which way it moves a threshold.", "threshold_shift_of_all_cells_V": {"mean": -0.21, "standard_error": 0.079, "cells": 128, "mean_from_the_stack_with_no_layer": 0.055}, "r2SCAN": {"vacuum_step_hafnia_less_silica_eV": -0.417, "slab_gap_eV": 4.24, "highest_filled_state_shares": {"O": 0.94, "Si": 0.0, "Hf": 0.04, "Be": 0.02, "Li": 0.01}, "lowest_empty_state_shares": {"O": 0.42, "Si": 0.0, "Hf": 0.55, "Be": 0.03, "Li": 0.0}, "threshold_shift_V": -1.408, "largest_force_left_eV_per_angstrom": 0.089, "dopants": {"Be": {"effective_coordination_number": 2.86, "oxygen_bond_angstrom": 1.532, "share_of_its_oxygens_on_Si": 0.5, "share_of_its_oxygens_on_Hf": 0.57}, "Li": {"effective_coordination_number": 3.6, "oxygen_bond_angstrom": 2.043, "share_of_its_oxygens_on_Si": 0.62, "share_of_its_oxygens_on_Hf": 0.38}}, "Si_O_Si_bridges": 43, "oxygens_on_one_Si": 10, "O_O_bonds": 0}, "structure_from_the_learned_potentials": {"cell_angstrom": [10.5, 10.5, 27.0], "elements": "O Si O O O O O O Si Si O O O Si O O O Si O O Si O O O Si Si O Si Si Si Si O O O O O O Si Si O Si O Si O O O O O Si Si O O O Si O O O Si O O Si O Si O O Si Si O O O O O Hf O O O Hf O O O O O O O O O Hf O Hf O O O O O O O Hf O O O O O Hf O Hf O O O Hf O Hf Hf Hf O O O Hf O Hf Hf O O O Hf Hf O Hf O Hf O O Hf O O O Hf O Hf Hf Hf O Hf O O O O O O O Be Be O Be O Be Be Li Be Li", "tags": "110000110001111101010001101100011000100010010101110001001001010101101000212111222211222212122122111221111212222212121111211221222122111112122111111111111111111", "positions_angstrom": [[1.372, 5.462, 13.297], [0.673, 1.327, 9.188], [7.84, 9.416, 5.547], [8.157, 5.403, 7.337], [1.144, 0.239, 5.794], [3.814, 4.537, 5.534], [5.451, 5.782, 9.85], [6.998, 1.094, 9.554], [5.002, 1.686, 6.07], [2.759, 5.348, 6.497], [5.724, 2.92, 5.324], [6.73, 10.357, 11.894], [4.839, 10.464, 9.781], [5.481, 9.689, 11.097], [5.979, 6.129, 12.55], [3.714, 5.873, 14.374], [7.448, 3.324, 8.845], [6.243, 6.638, 11.059], [1.737, 1.59, 7.916], [3.16, 2.087, 12.062], [8.158, 5.497, 5.709], [0.932, 2.723, 5.596], [3.029, 6.828, 5.916], [9.34, 4.757, 9.774], [9.137, 7.577, 11.199], [9.995, 9.21, 8.6], [9.434, 8.639, 9.965], [9.559, 3.552, 10.882], [6.322, 9.556, 6.113], [4.019, 7.942, 6.531], [8.679, 4.283, 8.387], [2.856, 7.488, 12.561], [7.831, 6.696, 10.623], [1.177, 5.092, 6.396], [6.14, 9.698, 7.731], [0.122, 8.522, 5.551], [0.535, 1.708, 12.697], [4.744, 5.787, 8.393], [5.435, 4.437, 5.778], [9.903, 0.354, 8.649], [2.903, 5.907, 12.972], [5.652, 0.36, 5.453], [0.051, 3.935, 6.174], [5.166, 3.493, 13.402], [9.838, 3.474, 7.569], [5.443, 2.962, 10.834], [8.956, 8.503, 7.587], [1.591, 0.703, 10.367], [1.809, 1.071, 11.967], [6.923, 2.602, 10.204], [4.578, 7.365, 7.968], [5.369, 8.294, 5.7], [9.338, 4.465, 5.22], [3.108, 9.044, 13.008], [8.583, 6.984, 5.309], [2.973, 9.179, 6.441], [10.495, 2.566, 9.992], [1.333, 9.26, 6.398], [5.412, 1.902, 7.615], [10.085, 4.236, 12.24], [9.041, 8.372, 5.965], [1.936, 10.081, 12.638], [1.845, 1.586, 6.296], [5.897, 8.197, 10.584], [5.596, 4.886, 7.34], [4.298, 3.296, 12.052], [5.789, 0.589, 8.622], [3.397, 1.702, 5.887], [10.471, 6.771, 11.384], [3.217, 5.222, 8.08], [0.969, 8.95, 7.954], [6.674, 5.241, 5.08], [6.601, 7.574, 21.494], [4.236, 9.333, 18.278], [0.058, 5.835, 21.868], [1.532, 4.372, 15.918], [8.4, 2.366, 16.412], [8.938, 0.434, 16.572], [2.499, 9.331, 21.915], [5.304, 9.323, 21.864], [2.818, 4.076, 20.091], [0.098, 4.087, 19.904], [1.616, 7.544, 16.222], [4.301, 2.35, 18.268], [2.5, 5.826, 21.909], [8.074, 0.577, 20.103], [6.6, 0.574, 21.491], [7.746, 9.328, 21.921], [0.576, 3.922, 17.85], [0.105, 0.578, 19.907], [9.373, 6.234, 18.009], [0.05, 2.338, 21.858], [2.824, 0.576, 20.1], [4.337, 9.574, 12.152], [5.355, 7.568, 19.906], [8.076, 7.581, 20.11], [5.634, 7.494, 17.716], [3.483, 4.77, 11.908], [6.759, 9.368, 17.518], [5.347, 4.073, 19.898], [2.494, 2.33, 21.91], [1.5, 9.295, 18.214], [5.432, 0.559, 17.819], [9.43, 9.167, 18.196], [2.808, 9.292, 16.585], [0.106, 7.592, 19.915], [1.48, 2.214, 17.861], [8.07, 4.082, 20.098], [3.938, 5.825, 20.381], [7.741, 2.328, 21.909], [9.188, 5.831, 20.394], [1.35, 4.08, 21.487], [2.956, 5.872, 16.532], [5.353, 0.57, 19.903], [3.579, 9.367, 14.531], [5.303, 5.819, 21.86], [5.634, 5.156, 14.457], [8.513, 0.56, 13.274], [0.447, 7.541, 17.895], [8.17, 5.729, 16.4], [5.299, 2.326, 21.857], [4.497, 4.429, 16.149], [4.135, 7.574, 16.465], [1.356, 7.581, 21.498], [1.351, 0.58, 21.492], [4.195, 5.776, 18.259], [3.94, 9.327, 20.386], [7.746, 5.824, 21.919], [9.184, 2.331, 20.384], [6.567, 6.701, 15.643], [0.056, 9.339, 21.878], [3.934, 2.327, 20.38], [1.418, 0.18, 16.117], [5.988, 0.576, 14.482], [6.715, 2.154, 17.54], [0.007, 4.314, 14.537], [9.555, 4.076, 16.525], [6.596, 4.075, 21.486], [0.309, 0.484, 17.705], [9.192, 9.331, 20.398], [2.825, 7.579, 20.103], [5.59, 3.999, 17.748], [9.459, 2.335, 18.229], [1.537, 5.761, 18.103], [8.128, 2.841, 11.267], [9.486, 2.541, 14.613], [6.737, 5.735, 18.01], [4.145, 0.471, 16.301], [8.656, 8.479, 12.399], [6.944, 0.614, 13.38], [9.728, 1.465, 13.493], [7.05, 4.073, 15.844], [8.263, 9.758, 17.346], [9.336, 5.841, 14.744], [8.211, 9.881, 12.358], [4.681, 0.039, 14.874], [7.362, 8.108, 9.035], [0.317, 5.597, 12.162], [2.974, 1.998, 16.765]]}, "structure_after_r2SCAN": {"cell_angstrom": [10.5, 10.5, 27.0], "elements": "O Si O O O O O O Si Si O O O Si O O O Si O O Si O O O Si Si O Si Si Si Si O O O O O O Si Si O Si O Si O O O O O Si Si O O O Si O O O Si O O Si O Si O O Si Si O O O O O Hf O O O Hf O O O O O O O O O Hf O Hf O O O O O O O Hf O O O O O Hf O Hf O O O Hf O Hf Hf Hf O O O Hf O Hf Hf O O O Hf Hf O Hf O Hf O O Hf O O O Hf O Hf Hf Hf O Hf O O O O O O O Be Be O Be O Be Be Li Be Li", "tags": "110000110001111101010001101100011000100010010101110001001001010101101000212111222211222212122122111221111212222212121111211221222122111112122111111111111111111", "positions_angstrom": [[1.496, 5.302, 13.202], [0.71, 1.271, 9.182], [7.84, 9.416, 5.547], [8.157, 5.403, 7.337], [1.144, 0.239, 5.794], [3.814, 4.537, 5.534], [5.46, 5.715, 9.827], [7.101, 1.034, 9.452], [5.002, 1.686, 6.07], [2.759, 5.348, 6.497], [5.724, 2.92, 5.324], [6.838, 10.23, 11.76], [4.89, 10.452, 9.763], [5.56, 9.589, 11.001], [6.103, 5.988, 12.452], [3.869, 5.622, 14.218], [7.448, 3.324, 8.845], [6.323, 6.552, 10.98], [1.737, 1.59, 7.916], [3.277, 1.856, 11.982], [8.158, 5.497, 5.709], [0.932, 2.723, 5.596], [3.029, 6.828, 5.916], [9.383, 4.692, 9.768], [9.193, 7.442, 11.131], [9.995, 9.21, 8.6], [9.497, 8.599, 9.972], [9.613, 3.478, 10.848], [6.322, 9.556, 6.113], [4.019, 7.942, 6.531], [8.679, 4.283, 8.387], [3.005, 7.262, 12.381], [7.895, 6.608, 10.47], [1.177, 5.092, 6.396], [6.14, 9.698, 7.731], [0.122, 8.522, 5.551], [0.683, 1.532, 12.645], [4.744, 5.787, 8.393], [5.435, 4.437, 5.778], [9.903, 0.354, 8.649], [3.028, 5.692, 12.843], [5.652, 0.36, 5.453], [0.051, 3.935, 6.174], [5.313, 3.274, 13.253], [9.838, 3.474, 7.569], [5.491, 2.794, 10.715], [8.956, 8.503, 7.587], [1.634, 0.554, 10.296], [1.923, 0.863, 11.894], [6.996, 2.508, 10.159], [4.578, 7.365, 7.968], [5.369, 8.294, 5.7], [9.338, 4.465, 5.22], [3.213, 8.811, 12.867], [8.583, 6.984, 5.309], [2.973, 9.179, 6.441], [10.586, 2.512, 9.996], [1.333, 9.26, 6.398], [5.412, 1.902, 7.615], [10.154, 4.128, 12.206], [9.041, 8.372, 5.965], [2.029, 9.85, 12.52], [1.845, 1.586, 6.296], [5.981, 8.109, 10.472], [5.596, 4.886, 7.34], [4.386, 3.086, 11.951], [5.818, 0.588, 8.6], [3.397, 1.702, 5.887], [10.532, 6.646, 11.32], [3.217, 5.222, 8.08], [0.969, 8.95, 7.954], [6.674, 5.241, 5.08], [6.821, 7.196, 21.305], [4.452, 8.968, 18.094], [0.277, 5.458, 21.678], [1.718, 4.017, 15.742], [8.574, 2.03, 16.254], [9.116, 0.096, 16.368], [2.719, 8.954, 21.725], [5.524, 8.946, 21.674], [3.037, 3.699, 19.901], [0.318, 3.71, 19.715], [1.798, 7.192, 16.042], [4.498, 1.992, 18.075], [2.72, 5.448, 21.719], [8.293, 0.2, 19.914], [6.819, 0.197, 21.301], [7.965, 8.95, 21.731], [0.777, 3.553, 17.676], [0.324, 0.201, 19.718], [9.57, 5.871, 17.873], [0.269, 1.961, 21.669], [3.043, 0.199, 19.91], [4.424, 9.425, 12.046], [5.574, 7.191, 19.716], [8.296, 7.204, 19.92], [5.831, 7.143, 17.522], [3.566, 4.537, 11.786], [6.96, 9.028, 17.312], [5.567, 3.696, 19.708], [2.713, 1.953, 21.72], [1.696, 8.933, 18.041], [5.633, 0.201, 17.638], [9.621, 8.805, 17.978], [2.992, 8.93, 16.435], [0.326, 7.215, 19.725], [1.675, 1.848, 17.669], [8.29, 3.705, 19.908], [4.158, 5.448, 20.192], [7.96, 1.95, 21.72], [9.408, 5.454, 20.204], [1.57, 3.702, 21.298], [3.126, 5.528, 16.373], [5.573, 0.192, 19.713], [3.732, 9.052, 14.378], [5.522, 5.442, 21.67], [5.795, 4.903, 14.335], [8.641, 0.354, 13.127], [0.635, 7.184, 17.715], [8.353, 5.396, 16.283], [5.518, 1.949, 21.667], [4.675, 4.118, 15.952], [4.309, 7.225, 16.301], [1.575, 7.204, 21.308], [1.57, 0.203, 21.303], [4.391, 5.401, 18.069], [4.159, 8.949, 20.197], [7.965, 5.447, 21.729], [9.403, 1.954, 20.195], [6.738, 6.408, 15.556], [0.275, 8.962, 21.689], [4.154, 1.95, 20.19], [1.587, -0.193, 15.93], [6.108, 0.342, 14.333], [6.896, 1.807, 17.351], [0.164, 4.037, 14.41], [9.727, 3.752, 16.39], [6.815, 3.698, 21.296], [0.492, 0.123, 17.511], [9.412, 8.954, 20.209], [3.044, 7.202, 19.913], [5.762, 3.652, 17.563], [9.669, 1.966, 18.041], [1.727, 5.408, 17.931], [8.191, 2.745, 11.227], [9.579, 2.305, 14.451], [6.932, 5.361, 17.871], [4.312, 0.118, 16.152], [8.642, 8.244, 12.369], [7.07, 0.442, 13.252], [9.849, 1.243, 13.365], [7.222, 3.767, 15.667], [8.458, 9.402, 17.125], [9.522, 5.58, 14.64], [8.276, 9.667, 12.27], [4.83, -0.27, 14.727], [7.42, 8.05, 9.008], [0.37, 5.508, 12.164], [3.168, 1.637, 16.587]]}, "run_times": ["melt and quench of 2 cells with the learned potential PET-MAD, 64 runs (159 atoms): 2,230 to 5,603 s each on 4 vCPUs (AMD EPYC, Intel Xeon).", "r²SCAN relaxation, 128 runs (159 atoms): 107 to 1,411 s each on 16 vCPUs (AMD EPYC, Intel Xeon).", "HSE06 single point, 4 runs (159 atoms): 487 to 757 s each on 16 vCPUs (AMD EPYC, Intel Xeon)."]}